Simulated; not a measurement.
{"formula": "SrMgAu2Sn", "space_group": "I-4m2", "property": "optical response and colour of a metal", "method": {"name": "r²SCAN", "program": "dft", "known_error": "In our tests on 21 metals, its reflectance near 633 nm missed the measured one by 4 percentage points in the median, but by 19 to 28 in copper, TiN and AuAl₂, and in an earlier test by 38 in VN."}, "notes": ["The spectrum is that of independent particles, without local fields or spin–orbit coupling. The free electrons' damping isn't calculated, but taken as 0.1 eV. The transitions between bands are smeared by 0.1 eV, and their lifetimes, which would smooth peaks and dips, are left out.", "A reflectance is a flat surface's at normal incidence, and the colour is that of its mirror reflection in daylight. They and ε are means over polarisations. The film is free-standing and has that mean ε, and the sunlight is AM1.5G. The sphere is far smaller than the wavelength, and a value for a range is a mean over photon energy.", "r²SCAN puts the filled d bands of Au too high, so any transitions from them begin too low, in a true metal by some tenths of an eV.", "The lowest plasmon is taken as the first energy at which ε₁ rises through zero with an ε₂ under 2, or under 5 if that zero is sharp. The strongest peak of energy loss can lie far higher. Over 8 eV ε₁ often grazes zero, so the plasmon can be many eV wide, and another zero could have counted. Its energy hasn't been tested against measurement."], "values": {"unscreened_plasma_energy_of_free_electrons_eV": 4.96, "polarisation_of_plasmon_and_onset": "none, as they are those of the mean ε", "lowest_plasmon_eV": 9.97, "interband_onset_eV": null, "reflectance_percent": {"450 nm": 51, "550 nm": 63, "633 nm": 62, "650 nm": 62}, "permittivity_at_633_nm": {"ε1": -7.8, "ε2": 20}, "interband_ε2": {"0.5 eV": 50, "0.75 eV": 32, "1 eV": 21, "1.25 eV": 19, "1.5 eV": 20, "2 eV": 19, "3 eV": 9.3, "5 eV": 4.9}, "plasmonic_quality_−ε1/ε2_at_633_nm": 0.39, "colour_CIELAB": {"L*": 83, "a*": -4, "b*": 10, "C*": 11}, "sunlight_absorbed_by_an_opaque_piece_percent": 38, "daylight_through_a_10_nm_film_percent": 28, "width_of_hyperbolic_range_eV": 0.0, "absorption_of_a_small_sphere_in_water_um2_per_um3": {"400 to 700 nm": 22, "700 to 1350 nm": 6.6}, "mean_interband_ε2_from_800_to_2500_nm": 26}, "structure": {"cell": {"a": 4.474, "c": 12.065}, "sites": [["Sr", "2a", 0, 0, 0], ["Mg", "2c", 0, 0.5, 0.25], ["Au", "4e", 0, 0, 0.3862], ["Sn", "2d", 0, 0.5, 0.75]], "relaxed_in": "r²SCAN", "starting_structure": "a calculated one from the Alexandria database"}, "ground_state": {"method": "r²SCAN", "program": "dft", "energy_above_hull_meV_per_atom": 74, "magnetic_order": "none"}, "notes_on_the_results": {"notes": ["The free electrons' plasma energy is 4.96 eV (5.0 across c and 4.9 along c). With the transitions between bands, the lowest plasmon lies at 9.97 eV, where the mean ε₁ rises through zero and ε₂, with the free electrons' part, is 1.4. By axis, the lowest plasmons are: none under 8 eV (a zero at 1.51 eV is too damped) across c and 7.73 eV along c.", "Up to 8 eV, the mean ε₂ of the transitions between bands has local peaks of 51 at 0.5 eV and 25 at 1.7 eV. It is already over 1 at 0.3 eV, the lowest energy that is looked at, so no onset is given. A clear window, in which it stays under 1 just above the plasmon, is looked for only where the plasmon lies under 5 eV.", "At 633 nm, by axis, ε is −2.6 + 19i across c and −18 + 20i along c. Depending on the polarisation, it reflects 56% across c and 74% along c, a contrast of 18 points.", "The absorption of a small sphere of it in water has no strong, clear peak between 0.5 and 5 eV, but rises to 98 μm² per μm³ by 5 eV. The sphere's plasmon needs ε₁ near −3.5 and a small ε₂.", "From 7.73 eV to 8 eV, the highest that is looked at, ε₁ is negative for one polarisation and positive for another, and that is the widest of several such stretches. But to count as hyperbolic it has to be larger in size than ε₂ in both, and no such range is 0.05 eV wide. Within that stretch it comes nearest at 7.92 eV, where ε is −0.49 + 2.8i across c and 0.21 + 1.8i along c."]}, "run_times": {"this_property": ["r²SCAN single point with independent-particle optics (5 atoms, 512 k-points, 78 bands, k·p interpolation between the k-points): 34 s on 4 vCPUs (AMD EPYC)."]}}